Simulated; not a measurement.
{"formula": "V3B4", "space_group": "Immm", "property": "electric field gradients and quadrupole couplings", "method": {"name": "r²SCAN", "program": "dft", "known_error": "In our tests on 74 crystals, 83 quadrupole couplings of various elements lay typically 10% from the measured ones, and within 25% four times in five, though small ones can be far off."}, "notes": ["The gradients are for atoms at rest. Vzz is the tensor's principal value of largest size. A coupling is the size of eQVzz/h, for the isotope's tabulated quadrupole moment Q (Stone, IAEA, INDC(NDS)-0833, 2021). A site's number counts its element's sites in the structure's order.", "The remaining notes are on the crystal's structure and ground state.", "A real form can lie above another if it is made at high pressure or temperature. DFT can also misrank two forms, as r²SCAN puts rutile above anatase, and hcp Co above bcc."], "caution": "Some of these results are doubtful; see the notes after them.", "values": {"sites": {"V1": {"Vzz_1e21_V_per_m2": -1.95, "asymmetry": 0.97, "isotope": "51V", "quadrupole_coupling_size_MHz": 2.45, "highest_NQR_line_MHz": 0.472}, "V2": {"Vzz_1e21_V_per_m2": -0.46, "asymmetry": 0.95, "isotope": "51V", "quadrupole_coupling_size_MHz": 0.572, "highest_NQR_line_MHz": 0.111}, "B1": {"Vzz_1e21_V_per_m2": -0.28, "asymmetry": 0.03, "Vzz_axis": "along c (towards a neighbouring B)", "isotope": "11B", "quadrupole_coupling_size_MHz": 0.272, "highest_NQR_line_MHz": 0.136}, "B2": {"Vzz_1e21_V_per_m2": -0.15, "asymmetry": 0.17, "Vzz_axis": "along a", "isotope": "11B", "quadrupole_coupling_size_MHz": 0.15, "highest_NQR_line_MHz": 0.075}}}, "structure": {"cell": {"a": 2.967, "b": 3.025, "c": 13.155}, "sites": [["V", "2a", 0, 0, 0], ["V", "4j", 0.5, 0, 0.1875], ["B", "4i", 0, 0, 0.4344], ["B", "4j", 0.5, 0, 0.3633]], "relaxed_in": "r²SCAN", "starting_structure": "a calculated one from the Materials Project"}, "ground_state": {"method": "r²SCAN", "program": "dft", "energy_above_hull_meV_per_atom": 6, "magnetic_order": "none"}, "notes_on_the_results": {"notes": ["By Löwdin's projections, B1's p orbital along the axis of Vzz holds 0.89 electrons, and the two across it 0.90 each on average; B2's p orbital along the axis of Vzz holds 0.87 electrons, and the two across it 0.93 each on average. These counts move charge from anions to cations, so they compare only between sites with like neighbours, and to about 0.03 electron. So small an imbalance says little about the gradient.", "At V1 and V2, a coarser mesh of k-points may change the gradient by up to a quarter, or by 0.04 × 10²¹ V/m² where it is small.", "Where the asymmetry is near 1, Vzz's sign and axis say little.", "The remaining notes are on the crystal's structure and ground state.", "The crystal lies 6 meV per atom above another structure of this formula, one from our own calculations in space group P-4m2."]}, "run_times": {"this_property": ["r²SCAN single point with electric field gradients, 2 runs (7 atoms): 11 s (3,087 k-points) and 16 s (6,561 k-points) on 16 vCPUs (AMD EPYC).", "r²SCAN single point (7 atoms, 1,600 k-points): 15 s on 4 vCPUs (AMD EPYC).", "Together these used 8.2 vCPU-minutes."]}}